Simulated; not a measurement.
{"formula": "Pb2Mg(BO3)2", "space_group": "C2/m", "property": "band gap", "method": {"name": "HSE06, without phonons or spin–orbit coupling, but for the values that name the coupling", "program": "dft", "known_error": "In our tests on 56 compounds of Tl, Pb or Bi, HSE06 without spin–orbit coupling missed the measured gap by 0.5 eV on average, and was usually too wide."}, "notes": ["The change that spin–orbit coupling makes to the gap is from HSE06 made self-consistent with it.", "In our tests on 16 gaps under 4 eV, HSE06 with the coupling was 0.2 eV narrower than measured on average, and it can be 1 eV narrower in an ionic crystal.", "Coordinates of k are in the reciprocal axes of the conventional cell."], "values": {"band_gap_eV": 3.72, "gap_type": "indirect", "valence_top_at": "zone-boundary point k = (1, 0, −0.5)", "conduction_bottom_at": "zone-boundary point k = (1, 0, 0)", "least_direct_gap_eV": 4.13, "least_direct_gap_at": "zone-boundary point k = (1, 0, 0)", "band_gap_with_spin_orbit_eV": 3.38, "least_direct_gap_with_spin_orbit_eV": 3.79}, "structure": {"cell": {"a": 9.12, "b": 5.193, "c": 6.141, "beta": 116.42}, "sites": [["Pb", "4i", 0.2076, 0, 0.6861], ["Mg", "2a", 0, 0, 0], ["B", "4i", 0.4299, 0, 0.2227], ["O", "4i", 0.2635, 0, 0.1513], ["O", "8j", 0.013, 0.2702, 0.254]], "relaxed_in": "r²SCAN", "starting_structure": "a calculated one, made by putting other elements into a structure from the Materials Project or the Crystallography Open Database and relaxing it with the learned potential PET-OMat"}, "ground_state": {"method": "r²SCAN", "program": "dft", "energy_above_hull_meV_per_atom": 30, "band_gap_eV": 3.12, "band_gap_with_spin_orbit_eV": 2.78, "magnetic_order": "none"}, "run_times": {"this_property": ["HSE06 single point with band energies, 2 runs (11 atoms): 6 s (36 k-points, bands at 5 k-points) and 9 s (30 k-points, bands at 2 k-points) on 16 vCPUs.", "HSE06+SOC single point with band energies (11 atoms, 30 k-points, bands at 2 k-points): 59 s on 16 vCPUs (Intel Xeon).", "Together these used 20 vCPU-minutes."]}}